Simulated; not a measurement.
{"formula": "Ca5CoO6", "space_group": "C2/m", "property": "Bader charges", "method": {"name": "r²SCAN+U (U = 2.3 eV on Co), with Bader's analysis of the density", "program": "our DFT code", "known_error": "In our tests on over 100 crystals, our DFT code's and VASP's mean charges of an element differed by 0.01 e in the median, and by about 0.3 e at most, in perchlorates, where our DFT code's match a calculation with all the electrons."}, "notes": ["A Bader charge is not an oxidation state: in a salt it's usually smaller, and in an alloy it also counts how the atoms share the space.", "Our own script averages the atoms' charges, and gives any maximum of the density on a bond between two like atoms of a non-metal or metalloid to those atoms.", "The remaining notes are on the crystal's structure and ground state.", "In our tests on oxides, the gap in r²SCAN with a U missed measured ones by 0.5 eV on average, and was about as often too wide as too narrow.", "r²SCAN+U can choose the wrong magnetic order, or give one to a crystal that really has none."], "caution": "The crystal's structure or ground state is in some doubt; see the notes after the results.", "structure": {"cell": {"a": 5.76, "b": 10.001, "c": 5.757, "beta": 109.44}, "sites": [["Ca", "2a", 0, 0, 0], ["Ca", "4g", 0, 0.3361, 0], ["Ca", "4h", 0, 0.1675, 0.5], ["Co", "2d", 0, 0.5, 0.5], ["O", "4i", 0.2593, 0, 0.7417], ["O", "8j", 0.2434, 0.3385, 0.7457]], "relaxed_in": "r²SCAN+U (U = 2.3 eV on Co)", "starting_structure": "a calculated one from the Alexandria database"}, "values": {"mean_charges_e": {"Ca": 1.52, "Co": 1.3, "O": -1.48}, "mean_basin_volumes_Å3": {"Ca": 11.3, "Co": 10.9, "O": 14.8}}, "ground_state": {"method": "r²SCAN+U", "program": "our DFT code", "energy_above_hull_meV_per_atom": 39, "magnetic_order": "ferromagnetic", "kind_of_order_is_decided_in_this_method": false}, "notes_on_the_results": {"notes": ["The remaining notes are on the crystal's structure and ground state.", "The magnetic order is undecided, since the lowest states are too close to rank with confidence.", "The gap depends on the order: in r²SCAN+U and on the same k-points, another state, with opposed spins and no net moment, has a gap that is 0.14 eV wider."]}, "run_times": {"this_property": ["Our DFT code, r²SCAN+U single point with Bader charges (12 atoms, 294 k-points, spin-polarised): 25 s on 16 vCPUs (AMD EPYC)."]}}